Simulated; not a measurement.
{"reaction": "Y(iPr-fmd)3 + NH3 → Y(NH2)(iPr-fmd)2 + HiPr-fmd", "what": "Exchange of iPr-fmd in tris(N,N'-diisopropylformamidinato)yttrium with NH3, in the gas", "ligands": {"iPr-fmd": "N,N'-diisopropylformamidinato", "NH2": "amido"}, "about": "Each species is calculated as one uncharged molecule in vacuum, in its lowest form found, whatever its form in a real solid, liquid or vapour. Molecules are chosen to fill series, and some have never been made.", "series": ["Exchange of iPr-fmd in M(iPr-fmd)3 with NH3, in the gas", "Exchange of X in YX3 with NH3, in the gas", "Exchange of iPr-fmd in Y(iPr-fmd)3 with a co-reactant, in the gas"], "method": {"program": "The DFT code, in Gaussian basis sets, with all electrons and scalar relativity (X2C).", "structures": "Shapes, conformers and spins were searched with the learned potential OrbMol-v2. The lowest few of each spin were then relaxed in PBE0-D3(BJ), which also gave the harmonic vibrations. That used x2c-TZVPPall on C and H, and the energies' basis on other atoms.", "energies": "Single points on those structures, each with a search for lower electronic states, in x2c-TZVPPall (quadruple zeta from K on) with added diffuse functions, and with no counterpoise correction. Open shells are unrestricted, and so is a singlet where that lowers it. Each species has the spin that is lowest in ωB97M-V, which is the main method. ωB97M(2) is a double hybrid.", "thermal_terms": "An ideal gas at 1 bar, of rigid rotors with PBE0-D3(BJ)'s unscaled harmonic vibrations. The entropy of modes under about 100 cm⁻¹ is damped by Grimme's formula. Only one conformer counts, so entropies and free energies of floppy molecules are rough. All the methods share these terms, and the spin–orbit shift.", "charges_and_bond_orders": "Intrinsic charges and spin populations come from the DFT code's own form of intrinsic atomic orbitals, and bond orders are Wiberg–Mayer indices in similar orbitals.", "spin_orbit_coupling": "Its shift is that of self-consistent two-component PBE0, in a triple-zeta basis with spin–orbit core potentials on heavy atoms. A light degenerate radical has its first-order lowering instead, and a free F, Cl or Br atom has its hydride's shift plus that lowering (an atom's from the DFT code's built-in PBE atom)."}, "check_against_measurements": "This reaction counts as unchecked, as the check had too few cases like it. On 30 measured exchange enthalpies (nearly all the mean, per ligand, of replacing all of a centre's halides, methyls or hydrides with HF or water), ωB97M-V is off by a mean of 5 kJ/mol (11%), and passes the marks that were set beforehand.", "check_of_the_search": "Of 139 random reactions that were searched again, with 2.5 times the effort and other random starts, 0 of 263 species and 2 of 32 saddles came out over 4 kJ/mol lower. The largest fall in a barrier was 41 kJ/mol (13%). The reaction enthalpies moved by a mean of 0.1 kJ/mol (0.04%). That leaves out 1 whose repeat hadn't ended.", "products_less_reactants": {"enthalpy_at_298_K_kJ_per_mol": {"ωB97M-V": 128.1, "PBE0-D3(BJ)": 120.8, "r²SCAN-D4": 117.9, "ωB97M(2)": 129.1}, "agreement": "The 4 values agree on its sign. They span 11 kJ/mol, or 9% of ωB97M-V's.", "its_parts_kJ_per_mol": {"ωB97M-V electronic energy": 129.4, "spin–orbit shift": 0.0, "PBE0-D3(BJ) zero-point energy": 1.0, "heating to 298 K": -2.2}, "PBE0-D3(BJ)_entropy_at_298_K_J_per_mol_K": 94, "ωB97M-V_Gibbs_energy_at_1_bar_kJ_per_mol": {"298 K": 100, "500 K": 79, "700 K": 56}, "D3(BJ)_dispersion's_part_of_PBE0's_value_kJ_per_mol": 36.1}, "barrier": {"path": "One step, in the reactant's spin, in which one molecule of the co-reactant binds to the centre, and passes a hydrogen to the leaving ligand's donor atom. No other mechanism was searched, and one may be faster. Any complex of the two reactants isn't calculated here. Where a Lewis acid meets a base such as NH3 or H2O, the barrier from their complex can be higher by 100 kJ/mol or more.", "search": "It's the lowest found in 48 tries with the learned potential OrbMol-v2, refined in PBE0-D3(BJ). Only the potential's own saddle, which lies close by, was followed downhill to both sides.", "check_against_measurements": "This kind of step is unchecked, as the check had no such case. A check on 9 measured activation energies (of β-hydride elimination from alkyls of B, Al and Ga, and of the decay of SiH4, Si2H6 and GeH4) missed its marks, as only 5 gave a saddle in PBE0. With ωB97M-V added for such saddles, 9 of the same cases give one, and ωB97M-V is off by a mean of 10 kJ/mol (6.3%), and most on Si2H6, whose saddle lies under its products. Its changes between like molecules are 83% off, and too few are clear for a verdict.", "notes": ["In enthalpy the saddle lies below the separate products, so parting those takes more than this barrier."], "from_the_separate_reactants_to_the_saddle_without_tunnelling": {"enthalpy_at_298_K_kJ_per_mol": {"ωB97M-V": 5.6, "PBE0-D3(BJ)": -3.9, "r²SCAN-D4": -8.0, "ωB97M(2)": 9.1}, "agreement": "The 4 values disagree on its sign. They span 17 kJ/mol, or 307% of ωB97M-V's.", "its_parts_kJ_per_mol": {"ωB97M-V electronic energy": 13.1, "spin–orbit shift": 0.0, "PBE0-D3(BJ) zero-point energy": -2.4, "heating to 298 K": -5.1}, "PBE0-D3(BJ)_entropy_at_298_K_J_per_mol_K": -148, "ωB97M-V_Gibbs_energy_at_1_bar_kJ_per_mol": {"298 K": 50, "500 K": 79, "700 K": 107}, "D3(BJ)_dispersion's_part_of_PBE0's_value_kJ_per_mol": -16.3}, "saddle_in_PBE0-D3(BJ)": {"imaginary_wavenumber_cm⁻¹": 872, "breaking": [{"bond": "N–H", "length_Å": 1.366, "order": 0.38}, {"bond": "Y–N", "length_Å": 3.509, "order": 0.0}], "forming": [{"bond": "N–H", "length_Å": 1.221, "order": 0.49}, {"bond": "Y–N", "length_Å": 2.329, "order": 0.52}], "moving_hydrogen's_intrinsic_charge_e": 0.28, "centre's_intrinsic_charge_e": 1.32, "atoms_Å": "Y 0.000 0.000 0.000; C -3.269 1.005 2.411; C -3.234 -0.343 1.702; C -4.187 -0.357 0.516; N -1.898 -0.653 1.261; C -1.224 -1.612 1.849; N 0.013 -1.867 1.473; C 0.729 -2.933 2.132; C 2.111 -2.454 2.546; C 0.820 -4.165 1.241; H -4.281 1.256 2.735; H -2.618 0.996 3.288; H -2.918 1.791 1.738; H -3.564 -1.113 2.418; H -5.206 -0.112 0.823; H -3.866 0.376 -0.228; H -4.194 -1.337 0.036; H -1.685 -2.197 2.663; H 0.181 -3.220 3.043; H 2.677 -2.140 1.666; H 2.669 -3.245 3.052; H 2.037 -1.596 3.215; H 1.348 -3.924 0.316; H -0.176 -4.523 0.974; H 1.356 -4.975 1.741; C -2.257 3.328 -0.900; C -1.371 2.757 -1.998; C -0.175 3.660 -2.261; N -0.913 1.431 -1.660; C -1.377 0.399 -2.327; N -0.952 -0.810 -2.033; C -1.542 -1.934 -2.729; C -1.709 -3.099 -1.769; C -0.706 -2.334 -3.938; H -2.582 4.342 -1.143; H -1.711 3.360 0.046; H -3.142 2.708 -0.754; H -1.968 2.705 -2.922; H -0.492 4.670 -2.530; H 0.450 3.725 -1.366; H 0.440 3.260 -3.068; H -2.137 0.545 -3.114; H -2.541 -1.647 -3.092; H -0.735 -3.421 -1.391; H -2.179 -3.952 -2.263; H -2.317 -2.808 -0.912; H -0.600 -1.497 -4.631; H 0.295 -2.638 -3.626; H -1.166 -3.168 -4.473; C 3.837 3.206 2.470; C 4.001 1.699 2.325; C 3.988 1.012 3.684; N 2.961 1.165 1.478; C 3.254 0.510 0.384; N 2.382 -0.020 -0.439; C 2.940 -0.629 -1.642; C 2.444 0.091 -2.888; C 2.613 -2.113 -1.692; H 4.619 3.625 3.106; H 3.881 3.697 1.496; H 2.871 3.439 2.923; H 4.972 1.501 1.849; H 4.140 -0.063 3.575; H 3.026 1.169 4.176; H 4.772 1.410 4.332; H 4.323 0.403 0.145; H 4.034 -0.529 -1.610; H 2.699 1.151 -2.846; H 1.359 0.003 -2.976; H 2.891 -0.339 -3.787; H 3.008 -2.571 -2.602; H 1.531 -2.269 -1.684; H 3.037 -2.632 -0.832; N 0.459 1.767 1.446; H 1.790 1.495 1.588; H -0.018 1.737 2.341; H 0.368 2.722 1.118"}}, "rates": {"method": "Transition-state theory for this one path, with no tunnelling or recrossing, for a free precursor molecule in 100 Pa of the co-reactant. It's capped where the step or its reverse would outrun the collisions of hard spheres 5 Å across. Where the two bind by over about 90 kJ/mol, most of the precursor can be held as their complex, and reacts more slowly than this. It's the forward rate alone, in the high-pressure limit, so a small molecule at a reactor's pressure can be far slower, and a surface far faster. The rates aren't checked against measurements, and an error of 10 kJ/mol changes one 8-fold at 300 °C. The methods share their entropies, whose error can be tenfold too, and isn't in the spread.", "200 °C": {"log10_of_the_rate_per_s": {"ωB97M-V": -2.4, "PBE0-D3(BJ)": -1.6, "r²SCAN-D4": -1.3, "ωB97M(2)": -2.5}, "spread_across_methods_in_powers_of_ten": 1.2, "in_ωB97M-V": {"set_by": "the products' parting", "ΔH_kJ_per_mol": 128, "log10_of_the_prefactor_of_exp(−ΔH/RT)_per_s": 11.8}}, "300 °C": {"log10_of_the_rate_per_s": {"ωB97M-V": 0.1, "PBE0-D3(BJ)": 0.8, "r²SCAN-D4": 1.1, "ωB97M(2)": 0.0}, "spread_across_methods_in_powers_of_ten": 1.0, "in_ωB97M-V": {"set_by": "the products' parting", "ΔH_kJ_per_mol": 128, "log10_of_the_prefactor_of_exp(−ΔH/RT)_per_s": 11.8}}, "400 °C": {"log10_of_the_rate_per_s": {"ωB97M-V": 1.9, "PBE0-D3(BJ)": 2.5, "r²SCAN-D4": 2.7, "ωB97M(2)": 1.8}, "spread_across_methods_in_powers_of_ten": 0.9, "in_ωB97M-V": {"set_by": "the products' parting", "ΔH_kJ_per_mol": 129, "log10_of_the_prefactor_of_exp(−ΔH/RT)_per_s": 11.9}}}, "species": [{"species": "Y(iPr-fmd)3", "name": "tris(N,N'-diisopropylformamidinato)yttrium", "formula": "C21H45N6Y", "spin": "singlet", "starts_relaxed": {"by the learned potential": 48, "by DFT, until clearly higher": 1}, "in_PBE0-D3(BJ)": {"bonds_to_the_centre": [{"ligand": "iPr-fmd", "count": 3, "binds": "by 2 of its 2 possible donor atoms", "distances_Å": {"Y–N": [2.355, 2.355]}, "sum_of_those_bonds'_orders": 0.85, "ligand's_intrinsic_charge_e": -0.43}], "angles_degrees": {"N–Y–N": [58, 103, 151]}, "centre's_charge_e": {"intrinsic": 1.3, "Bader": 2.24}, "dipole_moment_D": 0.0, "highest_filled_level_eV": -5.71, "orbital_gap_eV": 5.52, "zero_point_energy_kJ_per_mol": 1699.1, "entropy_at_298_K_J_per_mol_K": 905, "strongest_harmonic_infrared_bands_[cm⁻¹,km/mol]": [[1379, 389], [1616, 413], [1634, 1460], [2971, 526], [3122, 440]], "atoms_Å": "Y 0.000 0.000 0.000; C -2.311 1.803 3.030; C -2.643 0.417 2.501; C -3.853 0.463 1.577; N -1.507 -0.136 1.805; C -1.063 -1.331 2.125; N -0.102 -1.880 1.415; C 0.474 -3.133 1.835; C 1.896 -2.915 2.336; C 0.451 -4.133 0.689; H -3.159 2.234 3.567; H -1.455 1.767 3.706; H -2.062 2.470 2.201; H -2.888 -0.230 3.357; H -4.722 0.894 2.081; H -3.625 1.073 0.699; H -4.113 -0.538 1.231; H -1.494 -1.871 2.986; H -0.124 -3.543 2.663; H 2.505 -2.476 1.542; H 2.358 -3.855 2.645; H 1.905 -2.227 3.184; H 1.037 -3.752 -0.151; H -0.570 -4.302 0.342; H 0.877 -5.091 0.993; C -1.762 3.764 -0.704; C -1.196 2.929 -1.842; C 0.140 3.489 -2.314; N -1.042 1.557 -1.427; C -1.558 0.592 -2.154; N -1.319 -0.662 -1.836; C -1.983 -1.722 -2.552; C -3.009 -2.400 -1.653; C -0.965 -2.727 -3.067; H -1.892 4.805 -1.005; H -1.080 3.741 0.150; H -2.727 3.374 -0.378; H -1.904 2.971 -2.685; H 0.048 4.533 -2.619; H 0.873 3.428 -1.505; H 0.523 2.912 -3.157; H -2.190 0.832 -3.027; H -2.513 -1.294 -3.417; H -2.514 -2.806 -0.767; H -3.514 -3.218 -2.172; H -3.761 -1.684 -1.318; H -0.241 -2.245 -3.725; H -0.421 -3.170 -2.229; H -1.451 -3.534 -3.619; C 1.497 3.394 2.002; C 2.276 2.088 1.968; C 2.184 1.365 3.305; N 1.783 1.241 0.910; C 2.621 0.739 0.030; N 2.187 -0.122 -0.864; C 3.072 -0.579 -1.907; C 2.644 -0.002 -3.249; C 3.091 -2.099 -1.952; H 1.864 4.050 2.794; H 1.578 3.920 1.050; H 0.440 3.193 2.191; H 3.335 2.323 1.776; H 2.776 0.448 3.290; H 1.145 1.089 3.506; H 2.538 1.995 4.124; H 3.684 1.039 0.042; H 4.093 -0.228 -1.691; H 2.670 1.089 -3.226; H 1.619 -0.308 -3.474; H 3.292 -0.349 -4.057; H 3.763 -2.463 -2.732; H 2.089 -2.479 -2.163; H 3.415 -2.513 -0.995"}}, {"species": "NH3", "name": "ammonia", "formula": "H3N", "smiles": "N", "spin": "singlet"}, {"species": "Y(NH2)(iPr-fmd)2", "name": "amidobis(N,N'-diisopropylformamidinato)yttrium", "formula": "C14H32N5Y", "spin": "singlet", "starts_relaxed": {"by the learned potential": 64, "by DFT, until clearly higher": 3}, "in_PBE0-D3(BJ)": {"bonds_to_the_centre": [{"ligand": "NH2", "count": 1, "distances_Å": {"Y–N": 2.148}, "bond_order": 0.94, "relaxed_force_constant_N_per_m": 226, "ligand's_intrinsic_charge_e": -0.46}, {"ligand": "iPr-fmd", "count": 2, "binds": "by 2 of its 2 possible donor atoms", "distances_Å": {"Y–N": [2.342, 2.359]}, "sum_of_those_bonds'_orders": 0.86, "ligand's_intrinsic_charge_e": -0.43}], "angles_degrees": {"N–Y–N": [58, 106, 107, 116, 127, 146]}, "centre's_charge_e": {"intrinsic": 1.32, "Bader": 2.2}, "dipole_moment_D": 1.22, "highest_filled_level_eV": -5.8, "orbital_gap_eV": 5.57, "zero_point_energy_kJ_per_mol": 1194.3, "entropy_at_298_K_J_per_mol_K": 756, "strongest_harmonic_infrared_bands_[cm⁻¹,km/mol]": [[1242, 214], [1381, 303], [1629, 1408], [2977, 328], [3127, 265]], "atoms_Å": "Y 0.000 0.000 0.000; N -0.807 1.892 -0.620; H -0.454 2.811 -0.384; H -1.619 2.042 -1.206; C -3.152 -2.683 1.259; C -3.035 -2.055 -0.121; C -4.005 -0.891 -0.274; N -1.681 -1.615 -0.360; C -1.018 -2.090 -1.392; N 0.190 -1.642 -1.659; C 0.923 -2.185 -2.778; C 2.071 -3.057 -2.291; C 1.430 -1.057 -3.665; H -4.167 -3.042 1.443; H -2.909 -1.947 2.029; H -2.463 -3.522 1.364; H -3.298 -2.820 -0.868; H -5.033 -1.206 -0.084; H -3.754 -0.097 0.434; H -3.951 -0.471 -1.280; H -1.480 -2.852 -2.042; H 0.246 -2.813 -3.377; H 2.751 -2.470 -1.669; H 2.639 -3.467 -3.129; H 1.697 -3.886 -1.688; H 0.602 -0.448 -4.030; H 2.102 -0.406 -3.099; H 1.982 -1.447 -4.522; C -1.125 0.351 3.898; C 0.171 -0.397 3.626; C 0.017 -1.884 3.915; N 0.585 -0.188 2.260; C 1.810 0.221 2.004; N 2.198 0.395 0.760; C 3.518 0.917 0.493; C 3.421 2.274 -0.190; C 4.315 -0.063 -0.355; H -1.453 0.212 4.930; H -1.005 1.419 3.711; H -1.918 -0.018 3.241; H 0.945 0.004 4.299; H 0.961 -2.408 3.756; H -0.727 -2.321 3.246; H -0.304 -2.055 4.945; H 2.505 0.433 2.834; H 4.048 1.051 1.449; H 2.887 2.988 0.440; H 2.873 2.184 -1.132; H 4.412 2.678 -0.409; H 5.323 0.310 -0.544; H 3.823 -0.213 -1.319; H 4.390 -1.033 0.140"}}, {"species": "HiPr-fmd", "name": "N,N'-diisopropylformamidine", "formula": "C7H16N2", "smiles": "CC(C)N=CNC(C)C", "spin": "singlet"}], "run_times": ["search over shapes, conformers and spins, with the learned potential OrbMol-v2, 4 runs (4 to 73 atoms): 11 to 1,261 s each on 4 vCPUs (AMD EPYC, Intel Xeon).", "PBE0-D3(BJ) relaxations and vibrations, in the DFT code (73 atoms): 90 s on one H100.", "single points in four functionals, with PBE0's charges and bond orders, in the DFT code (73 atoms): 55 s on one H100.", "PBE0-D3(BJ) relaxations and vibrations, in the DFT code (4 atoms): 7 s on 4 vCPUs (AMD EPYC).", "single points in four functionals, with PBE0's charges and bond orders, in the DFT code (4 atoms): 15 s on 4 vCPUs (AMD EPYC).", "PBE0-D3(BJ) relaxations and vibrations, in the DFT code (52 atoms): 1,331 s on 32 vCPUs (AMD EPYC).", "single points in four functionals, with PBE0's charges and bond orders, in the DFT code (52 atoms): 339 s on 32 vCPUs (AMD EPYC).", "PBE0-D3(BJ) relaxations and vibrations, in the DFT code (25 atoms): 99 s on 8 vCPUs (AMD EPYC).", "single points in four functionals, with PBE0's charges and bond orders, in the DFT code (25 atoms): 102 s on 8 vCPUs (AMD EPYC).", "PBE0 single points without and with spin–orbit coupling, in the DFT code, 2 runs (73 to 77 atoms): 59 to 93 s each on 32 vCPUs (AMD EPYC).", "PBE0 single points without and with spin–orbit coupling, in the DFT code (4 atoms): 3 s on 4 vCPUs (AMD EPYC).", "PBE0 single points without and with spin–orbit coupling, in the DFT code (52 atoms): 75 s on 16 vCPUs (AMD EPYC).", "PBE0 single points without and with spin–orbit coupling, in the DFT code (25 atoms): 17 s on 8 vCPUs (AMD EPYC).", "search for the saddle point, with the learned potential OrbMol-v2 (77 atoms): 8,299 s on 4 vCPUs (AMD EPYC).", "PBE0-D3(BJ) saddle search and vibrations, in the DFT code (77 atoms): 69 s on one H200.", "single points in four functionals, with PBE0's charges and bond orders, in the DFT code (77 atoms): 59 s on one H200."]}